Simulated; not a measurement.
{"formula": "IrAs3", "space_group": "Im-3", "property": "surface energy and band edges", "of": {"face": "(3 1 0)", "termination": "half a plane of Ir, with As at 0.76 Å beneath it as cut"}, "method": {"name": "r²SCAN on a slab, with HSE06 for the band edges that are marked so", "program": "dft", "known_error": "In our tests on ten faces, ionisation energies were on average 0.4 eV off in HSE06 and 0.8 in r²SCAN, and up to 1.1 and 1.7 too low (MgO), and seven faces' affinities 0.3 and 0.4 eV off on average, and up to 0.9 and 1.2; the surface energy is untested."}, "notes": ["The band edges given are the crystal's own.", "Broken As–As bonds may be left dangling, and a face that rebonds can have a far lower energy and other band edges.", "The surface stress is rough: in our test on one face of a metal, it went from 0.8 to 1.9 N/m with the mesh and the thickness.", "The cut leaves half of one plane on each side, and a face that ends in a whole plane can have very different values.", "The slab is bare and stoichiometric. A learned potential (PET-OMat) chose its cut and starting positions, from which r²SCAN relaxed it, with its middle held. A reconstruction may have been missed.", "The values leave out spin–orbit coupling."], "caution": "Some of these results are doubtful; see the notes after them.", "values": {"surface_energy_J_per_m2": 1.47, "ionisation_energy_eV": 4.18, "electron_affinity_eV": 3.79, "ionisation_energy_hse06_eV": 4.27, "electron_affinity_hse06_eV": 3.52, "work_function_eV": 4.67, "gap_at_face_eV": 0.0, "tensile_surface_stress_averaged_over_directions_N_per_m": -0.1, "outer_atoms_move_out_from_slab_middle_A": {"Ir": -0.33}}, "structure": {"cell": {"a": 8.514}, "sites": [["Ir", "8c", 0.25, 0.25, 0.25], ["As", "24g", 0, 0.1451, 0.3479]], "relaxed_in": "r²SCAN", "starting_structure": "a measured one from the Crystallography Open Database", "slab": {"atoms": 96, "thickness_A": 16.2, "surface_cell": {"a": 8.51, "b": 14.12, "gamma": 107.5}}}, "ground_state": {"method": "r²SCAN", "program": "dft", "energy_above_hull_meV_per_atom": 0, "magnetic_order": "none"}, "notes_on_the_results": {"notes": ["The face has states of its own at the Fermi level. Moments or a larger reconstruction could open a gap and lower the energy.", "In the slab's middle the Fermi level lies 0.5 eV under the crystal's gap. In a thick crystal, charge would pass between the face and the inside and bend the bands, so the ionisation energy and the affinity may be too low by about as much.", "The band edges in HSE06 rest on its gap for the crystal, of 0.76 eV. In our tests on eight semiconductors of Ru or Ir, HSE06's gaps were 0.3 eV wider than measured on average, and r²SCAN's were the nearer in six.", "HSE06 was run on a mesh that is coarse for a slab with no gap, so its band edges are less sure.", "The cut breaks 8.7 Ir–As (2.45 Å) and 3.5 As–As (2.47 to 2.59 Å) bonds per nm², for the two new faces together.", "Another cut of this face gives 1.43 J/m², as the mean of its two sides.", "The remaining notes are on the crystal's structure and ground state.", "In r²SCAN, a gap as narrow as this crystal's is often half the real one, or less."]}, "run_times": {"this_property": ["The learned potential PET-OMat, first guess at the structure, which DFT may not use (16 atoms): 9 s on 4 vCPUs (AMD EPYC).", "The learned potential PET-OMat, screening and relaxations of candidate slabs, 4 runs: from 79 s (at most 128 atoms, 1 face) to 4.0 min (at most 128 atoms, 7 faces) on 16 vCPUs, summing to 8.8 min.", "r²SCAN single point, 27 runs: from 11 s (32 atoms, 48 k-points) to 6.5 min (96 atoms, 28 k-points, cell with vacuum) on 16 vCPUs (AMD EPYC), summing to 64 min.", "r²SCAN single point, 4 runs: from 11 s (16 atoms, 128 k-points) to 43 s (32 atoms, 9 k-points, cell with vacuum) on 4 vCPUs (AMD EPYC), summing to 2.0 min.", "r²SCAN relaxation in a fixed cell, 14 runs (cell with vacuum): from 26 s (32 atoms, 9 k-points, 6 steps) to 9.0 min (96 atoms, 15 k-points, 7 steps) on 16 vCPUs (AMD EPYC), summing to 44 min.", "HSE06 single point (16 atoms, 4×4×4 k-mesh): 33 s on 16 vCPUs (AMD EPYC).", "r²SCAN single point with band energies (16 atoms, 4×4×4 k-mesh, bands at 1 k-point): 8 s on 4 vCPUs (AMD EPYC).", "r²SCAN single point with band energies (48 atoms, 16 k-points, bands at 13 k-points, cell with vacuum): 70 s on 16 vCPUs (AMD EPYC).", "HSE06 single point, 5 runs (cell with vacuum): from 2.0 min (32 atoms, 9 k-points) to 15 min (64 atoms, 9 k-points) on 16 vCPUs (AMD EPYC), summing to 47 min.", "Together these used 44 vCPU-hours.", "These runs were for 6 cuts of its faces together."]}}